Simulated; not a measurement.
{"formula": "Ta6VPd", "space_group": "I4/mmm", "property": "plasma frequency and Fermi velocity", "method": {"name": "r²SCAN", "program": "The DFT code and BoltzTraP2 26.3.1", "known_error": "In our tests on 28 metals, its plasma frequencies missed the measured ones by 13% in the median and were mostly too high, most of all in the magnets Fe and FeSn, at 1.7 and 2.6 times the measured."}, "notes": ["BoltzTraP2 interpolated the bands from 2360 irreducible k-points. The sums over the Fermi surface are at 300 K, without spin–orbit coupling. The plasma frequency is Drude's, unscreened. All electrons are taken to have one mean free path λ, which isn't calculated. Correlations that make electrons heavier are left out.", "These are the figures of the magnetic order that is given, and can change much with that order."], "caution": "The crystal's structure or ground state is in some doubt; see the notes after the results.", "values": {"plasma_frequency_eV": 3.86, "rms_fermi_velocity_1e5_m_per_s": 3.57, "resistivity_times_mean_free_path_1e-16_ohm_m2": 13.1, "lowest_plasma_frequency_eV": 3.17, "highest_plasma_frequency_eV": 4.17, "resistivity_times_mean_free_path_along_best_axis_1e-16_ohm_m2": 11.3, "resistivity_times_mean_free_path_along_worst_axis_1e-16_ohm_m2": 19.6}, "structure": {"cell": {"a": 4.584, "c": 12.991}, "sites": [["Ta", "4e", 0, 0, 0.2453], ["Ta", "8g", 0, 0.5, 0.1227], ["V", "2a", 0, 0, 0], ["Pd", "2b", 0, 0, 0.5]], "relaxed_in": "r²SCAN", "starting_structure": "a calculated one from the Alexandria database"}, "ground_state": {"method": "r²SCAN", "program": "dft", "energy_above_hull_meV_per_atom": 71, "magnetic_order": "antiferromagnetic"}, "notes_on_the_results": {"notes": ["The plasma frequency is 4.17 eV in the ab plane and 3.17 along c, with a root mean square of 3.86. On their own k-mesh, these sums have 0.77 states per eV and atom at the Fermi level.", "The resistivity times λ is 11.3 × 10⁻¹⁶ Ω m² in the ab plane and 19.6 along c, with a harmonic mean of 13.1.", "The remaining notes are on the crystal's structure and ground state.", "Only some starts reach its moments, and DFT often gives such a metal moments that the real one lacks, so this one's may not be real."]}, "run_times": {"this_property": ["r²SCAN single point with band energies, 16 runs (16 atoms, 400 k-points, spin-polarised): from 45 s (bands at 393 k-points) to 91 s (bands at 320 k-points) on 16 vCPUs (AMD EPYC), summing to 18 min.", "BoltzTraP2, band interpolation and Boltzmann transport, 5 runs (16 atoms): from 5 s (30 bands, 60 irreducible k-points) to 53 s (30 bands, 2,360 irreducible k-points) on 4 vCPUs (AMD EPYC), summing to 81 s.", "Together these used 5.0 vCPU-hours."]}}